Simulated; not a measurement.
{"material": "Pm-3m FeRh(110) on Fm-3m PbSe(110)", "family": "metals on semiconductors and insulators", "design": {"substrate": "PbSe", "film": "FeRh", "fit": 1}, "method": "One abrupt interface between two stoichiometric slabs in vacuum, at 0 K, with the film strained to the substrate. Indices are on the axes of each space group's standard setting. Each crystal was relaxed beforehand in r²SCAN+rVV10 in VASP. The learned potential PET-MAD ranked its faces and endings, and with D3 chose the arrangement, and but for magnetic metals and some other magnets set the film's thinning and inner displacements and each slab's far face, which DFT holds as they are. r²SCAN+rVV10 in our DFT code (PAW, 480 eV, dipole correction) relaxed up to 6 Å on each side of the interface, and the same atoms of each slab alone, for up to three pairs of endings. The values are those of the pair with the highest work of separation less the cost of its two cuts, which is the potential's less what the bare slabs gain in DFT. Band edges are those of the unstrained bulk crystals in HSE06, plus any spin–orbit shift, lined up by the atoms' potentials in each slab's middle, and followed to the interface along any field there. The spin–orbit shifts of PbSe are HSE06's own, on that build. They're how far the whole zone's edges move, against the mean potential, when the coupling is turned on.", "check_against_measurements": {"summary": "The barriers were compared with published measurements on 249 pairs, whatever face was measured and with a pair's two barriers related by its measured gap, and were 0.45 eV off for electrons and 0.53 for holes (root mean square), with the largest misses on wide gaps. Their differences between two substrates under one metal beat predicting none, though for electrons only narrowly without the gaps of over 5 eV, but those between two metals on one substrate didn't: they were 0.44 eV off against 0.38, though 70% of those measured at 0.2 eV or more had the right sign. The works were compared with those of 62 pairs, mostly from liquid drops on ceramics or glass and then raised by 28% (the median by which the solid metals' calculated surface energies exceed their liquids' measured surface tensions), and were 0.76 J/m² too high on average, most of all on nitrides, SiC and diamond, and their differences were worse than predicting none (1.04 against 0.54 J/m²). The dipole is unchecked. Where two metals' barriers were calculated to differ by 0.65 eV or more, the measured difference was typically a third of that, so a ranking of metals is the calculation's, and may not hold in real contacts. The 25 electron barriers that were calculated at 0.6 eV or less, with 1.5 eV or more for holes, were 0.5 eV too low on average. About a fifth of the library was added after this comparison: most of its magnets, ordered alloys and semimetals, every crystal of over 24 atoms, and those with Pr, Nd or a noble gas. Eleven electron barriers with those metals, seven of them Cr's, were then 0.77 eV off, or 0.43 without Cr on BN, which was 2.2 eV too low. Three more were stopped unfinished.", "properties": {"electron barrier": {"bar": "missed, with an error in a change of substrate of 0.63 eV, against a bar of 0.40 and 1.31 for predicting no change", "least_change_taken_as_resolved": "0.65 eV"}, "hole barrier": {"bar": "missed, with an error in a change of substrate of 0.80 eV, against a bar of 0.40 and 1.71 for predicting no change", "least_change_taken_as_resolved": "0.8 eV"}}, "failed": {"a barrier's change between two metals on one substrate": "an error of 0.44 eV, against a bar of 0.40 and 0.38 for predicting no change", "work of separation": "an error in a change of 1.04 J/m², against a bar of 0.45 and 0.54 for predicting no change"}}, "known_limit": "Against measurements of liquid metals on crystals with a gap, this method's works of separation did worse than predicting no change. They are those of ideal, clean faces, and can be many times the measured ones, above all on diamond, SiC and nitrides. Our DFT code often warns that a k-mesh, which is shifted off Γ, lacks the crystal's symmetry. For 107 bulk crystals with that warning, the HSE06 gaps were within 0.1 eV of VASP's. Its effect on the slabs is untested.", "warnings": ["r²SCAN often makes a magnetic metal's moments too large, as it may FeRh's.", "Nothing tests how far the two crystals would react in time, or whether this interface could be grown. Other faces, endings or oxygen contents can give very different values."], "caution": "Some of these results are doubtful; see the notes after them.", "substrate": {"formula": "PbSe", "space_group": "Fm-3m", "lattice_lengths_A": [6.145, 6.145, 6.145], "face": "(110)", "cells_in_the_ending": 1, "outer_planes_before_relaxing": "PbSe, PbSe at 2.2 Å", "on_the_relaxed_bare_face": "each element's outermost atom lies at a depth of 0.0 Å for Se and 0.1 Å for Pb", "hse06_gap_eV": 0.15, "r2scan_rvv10_gap_without_spin_orbit_coupling_eV": 0.57, "spin_orbit_coupling_included": true, "bare_ionisation_energy_eV": 4.69, "bare_electron_affinity_eV": 4.54}, "film": {"formula": "FeRh", "space_group": "Pm-3m", "lattice_lengths_A": [2.984, 2.984, 2.984], "face": "(110)", "cells_in_the_ending": 1, "outer_planes_before_relaxing": "FeRh, FeRh at 2.1 Å", "on_the_relaxed_bare_face": "each element's outermost atom lies at a depth of 0.0 Å for Fe and 0.1 Å for Rh", "note": "The lattice lengths are the unstrained crystal's, and the bare levels the strained film's.", "bare_work_function_eV": 4.74}, "fit": "2 cells of FeRh(110) on 1 of PbSe(110), with [1-10] along [1-10], in 26.7 Å² and 46 atoms; the film is strained by +2.9% and +2.9% in the plane and −3.2% along its normal", "values": {"electron_barrier_eV": null, "hole_barrier_eV": null, "work_of_separation_J_per_m2": 1.65, "shortest_distance_across_A": 2.42, "interface_dipole_eV": null}, "standard_errors": {"electron_barrier_eV": null, "hole_barrier_eV": null, "interface_dipole_eV": null}, "definitions": {"electron_barrier_eV": "The substrate's conduction edge less the Fermi level.", "hole_barrier_eV": "The Fermi level less the substrate's valence edge.", "work_of_separation_J_per_m2": "The energy to part the interface into two relaxed slabs, with the film still strained.", "shortest_distance_across_A": "The shortest distance between an atom of the substrate and one of the film.", "interface_dipole_eV": "How far joining raises the film's levels against the substrate's, from where a common vacuum level puts them.", "standard_errors": "Rough allowances for tied endings, a field in a slab, charge in r²SCAN's bands or a semimetal's gap on the k-mesh. They aren't statistical, and leave out the method's own error."}, "search": ["the learned potential PET-MAD, with D3's dispersion, relaxed 32 placings, and has a work of separation of 1.92 J/m² for this one", "PbSe ends, before relaxing and in one cell of its face, in PbSe, PbSe at 2.2 Å", "FeRh ends, before relaxing and in one cell of its face, in FeRh, FeRh at 2.1 Å", "the potential has no spin, and was given V in place of Fe", "in the search, magnetic FeRh kept its bulk's structure throughout"], "other_endings": [], "bonding": "shortest distance across 2.42 Å (Fe–Se, the film's atom first); contacts within 1.17 times their covalent radii and 0.7 Å of both atoms' shortest: Fe–Se 7.5 per nm² at 2.42–2.46 Å, Fe–Pb 7.5 per nm² at 2.73–2.88 Å, Rh–Se 7.5 per nm² at 2.75–2.86 Å, Rh–Pb 3.7 per nm² at 3.06 Å", "magnetism": ["bulk FeRh is ferromagnetic, with 3.4 µB on Fe and 1.1 µB on Rh and 4.4 µB for each formula unit, which came lowest from 4 collinear starts in VASP's r²SCAN before it was relaxed, by 55 meV for each magnetic atom; longer and non-collinear orders weren't tried, and the real crystal's may differ", "in our DFT code's spheres, which differ from VASP's, its magnetic atoms nearest the interface have 3.2 µB on Fe, against 3.5 µB on Fe at the bare face; inside the slab they have 3.4 µB on Fe", "with spins started as in the bulk, the joined cell has 52.5 µB, and its parts 52.8"], "moments_of_the_structures_atoms_bohr_magnetons": [-0.0, 0.0, 0.0, -0.0, -0.0, -0.0, 0.0, -0.0, -0.0, 0.0, 0.0, -0.0, -0.0, 0.0, 0.0, -0.0, -0.01, -0.0, 0.0, -0.02, -0.08, 0.07, 3.47, 1.05, 3.47, 1.09, 3.45, 1.09, 3.45, 1.1, 3.47, 1.07, 3.18, 1.01, 3.47, 1.03, 3.47, 1.09, 3.45, 1.08, 3.44, 1.09, 3.46, 1.13, 3.21, 1.1], "structure": {"cell_A": [[4.345, 0.0, 0.0], [0.0, 6.145, 0.0], [0.0, 0.0, 48.0]], "symbols": "Pb Se Pb Se Pb Se Pb Se Pb Se Pb Se Pb Se Pb Se Pb Se Pb Se Pb Se Fe Rh Fe Rh Fe Rh Fe Rh Fe Rh Fe Rh Fe Rh Fe Rh Fe Rh Fe Rh Fe Rh Fe Rh", "substrate_atoms": 22, "positions_from_the_learned_potential_A": [[0.0, 0.2, 6.96], [4.34, 2.99, 6.93], [2.17, 3.08, 8.87], [2.17, 6.14, 8.89], [0.0, 0.03, 11.28], [0.0, 3.04, 11.28], [2.17, 3.07, 13.36], [2.17, 0.0, 13.36], [0.0, 0.0, 15.53], [0.0, 3.07, 15.53], [2.17, 3.07, 17.7], [2.17, 0.0, 17.7], [0.0, 0.0, 19.88], [0.0, 3.07, 19.88], [2.17, 3.07, 22.05], [2.17, 0.0, 22.05], [0.04, 0.0, 24.3], [0.0, 3.04, 24.36], [2.18, 3.23, 26.41], [2.2, 6.08, 26.3], [0.32, 1.13, 28.46], [3.86, 4.23, 28.99], [2.22, 5.82, 41.07], [0.05, 1.21, 41.07], [0.05, 5.82, 39.03], [2.22, 1.21, 39.03], [2.22, 5.82, 36.99], [0.05, 1.21, 36.99], [0.05, 5.82, 34.95], [2.22, 1.21, 34.95], [2.22, 5.82, 32.91], [0.05, 1.21, 32.91], [0.05, 5.82, 30.87], [2.22, 1.21, 30.87], [2.22, 2.75, 41.07], [0.05, 4.29, 41.07], [0.05, 2.75, 39.03], [2.22, 4.29, 39.03], [2.22, 2.75, 36.99], [0.05, 4.29, 36.99], [0.05, 2.75, 34.95], [2.22, 4.29, 34.95], [2.22, 2.75, 32.91], [0.05, 4.29, 32.91], [0.05, 2.75, 30.87], [2.22, 4.29, 30.87]], "relaxed_positions_A": [[0.0, 0.2, 6.96], [4.34, 2.99, 6.93], [2.17, 3.08, 8.87], [2.17, 6.14, 8.89], [0.0, 0.03, 11.28], [0.0, 3.04, 11.28], [2.17, 3.07, 13.36], [2.17, 0.0, 13.36], [0.0, 0.0, 15.53], [0.0, 3.07, 15.53], [2.17, 3.07, 17.7], [2.17, 0.0, 17.7], [0.0, 0.0, 19.88], [0.0, 3.07, 19.88], [2.17, 3.07, 22.05], [2.17, 0.0, 22.05], [0.03, 0.05, 24.29], [-0.01, 3.07, 24.37], [2.18, 3.29, 26.41], [2.19, 6.1, 26.29], [0.15, 1.1, 28.44], [4.15, 4.18, 28.98], [2.08, 5.79, 41.03], [-0.09, 1.18, 41.03], [-0.09, 5.79, 38.99], [2.08, 1.18, 38.99], [2.08, 5.79, 36.95], [-0.09, 1.18, 36.95], [-0.1, 5.79, 34.9], [2.08, 1.18, 34.89], [2.07, 5.78, 32.78], [-0.09, 1.17, 32.87], [-0.1, 5.85, 30.78], [2.09, 1.18, 30.81], [2.08, 2.72, 41.03], [-0.09, 4.25, 41.03], [-0.09, 2.72, 38.99], [2.08, 4.25, 38.99], [2.08, 2.72, 36.95], [-0.09, 4.25, 36.95], [-0.1, 2.72, 34.88], [2.07, 4.26, 34.88], [2.07, 2.73, 32.79], [-0.11, 4.26, 32.84], [-0.1, 2.65, 30.85], [2.05, 4.26, 30.75]], "largest_force_eV_per_A": 0.07}, "notes_on_the_results": {"warnings": ["Spin–orbit coupling may close or invert PbSe's gap, so its edges may be out by a few tenths of an eV.", "The Fermi level has reached r²SCAN's own conduction band, whose carriers hold it back, so the barriers are less sure. The edges are read just behind the relaxed atoms.", "Real FeRh is ferromagnetic only above about 370 K, and an antiferromagnet below that (Barton et al., Sci. Rep. 7, 44397).", "The comparison with measurements had no search of the whole zone, and took every spin–orbit shift from r²SCAN, so it doesn't test how the edges of PbSe are found here."], "why_null": "Values of electron_barrier_eV, hole_barrier_eV and interface_dipole_eV that aren't known to be sound are left out."}, "run_times": ["structure search with the learned potential PET-MAD and D3 (46 atoms): 110 s on 16 vCPUs (AMD EPYC).", "r²SCAN+rVV10 potentials and edges of a bulk crystal in our DFT code (2 atoms): 4 s on 16 vCPUs (AMD EPYC).", "HSE06 band edges of a bulk crystal in our DFT code (2 atoms): 6 s on 16 vCPUs (AMD EPYC).", "r²SCAN+rVV10 relaxation of a slab in our DFT code, 3 runs (22 to 46 atoms): 68 to 1,291 s each on 16 vCPUs (Intel Xeon).", "r²SCAN+rVV10 single point of a slab in our DFT code, 3 runs (22 to 46 atoms): 44 to 513 s each on 16 vCPUs (Intel Xeon).", "HSE06 band edges of PbSe, at listed points and over the zone, in our DFT code (2 atoms): 9 s on 16 vCPUs (Intel Xeon).", "HSE06 band edges of PbSe over the zone, without and with spin–orbit coupling, each started from r²SCAN, in our DFT code (2 atoms): 41 s on 16 vCPUs (Intel Xeon)."]}